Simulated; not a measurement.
{"formula": "C11H19ClN2Pd", "space_group": "P-1", "property": "effective masses", "method": {"name": "r²SCAN+rVV10 without spin–orbit coupling or phonons, as the bare bands' conductivity masses, averaged over each edge's carriers at 300 K", "program": "The DFT code and BoltzTraP2 26.3.1"}, "notes": ["A carrier's mass is the harmonic mean over directions.", "The distance to the next band is the least at one k-point, among the states within 0.1 eV of the edge.", "A density-of-states mass gives the effective density of states at 300 K, and can lie under the conductivity mass where a band isn't parabolic.", "Values are capped at 50 mₑ. A heavier mass is only rough, and the interpolation's noise can make it far too light.", "Coordinates of k are in the reciprocal axes of the conventional cell.", "The remaining notes are on the crystal's structure and ground state.", "In a crystal of molecules, the gap in r²SCAN+rVV10 was typically 35 to 45% narrower than by G₀W₀ in our tests."], "structure": {"cell": {"a": 7.688, "b": 8.198, "c": 10.283, "alpha": 90.22, "beta": 86.87, "gamma": 66.58}, "sites": [["N", "2i", 0.0723, 0.2295, 0.3966], ["N", "2i", 0.1894, 0.3186, 0.1657], ["H", "2i", 0.0403, 0.8577, 0.8574], ["H", "2i", 0.0664, 0.6761, 0.424], ["H", "2i", 0.1246, 0.0932, 0.0056], ["H", "2i", 0.1445, 0.9264, 0.12], ["H", "2i", 0.1329, 0.6568, 0.203], ["H", "2i", 0.1352, 0.0614, 0.6953], ["H", "2i", 0.1706, 0.3416, 0.0686], ["H", "2i", 0.3036, 0.584, 0.5203], ["H", "2i", 0.2665, 0.5787, 0.0538], ["H", "2i", 0.3144, 0.3626, 0.5324], ["H", "2i", 0.3371, 0.3801, 0.3093], ["H", "2i", 0.3853, 0.046, 0.1509], ["H", "2i", 0.3761, 0.6286, 0.1864], ["H", "2i", 0.3687, 0.6664, 0.8323], ["H", "2i", 0.3986, 0.8132, 0.5704], ["H", "2i", 0.4371, 0.4427, 0.6412], ["H", "2i", 0.4542, 0.8494, 0.3319], ["H", "2i", 0.4068, 0.8644, 0.8177], ["H", "2i", 0.4652, 0.7403, 0.9617], ["Pd", "2i", 0.0776, 0.5609, 0.7116], ["C", "2i", 0.0469, 0.2136, 0.5252], ["C", "2i", 0.1081, 0.0682, 0.1088], ["C", "2i", 0.1604, 0.066, 0.5911], ["C", "2i", 0.2176, 0.0992, 0.329], ["C", "2i", 0.2385, 0.1272, 0.1855], ["C", "2i", 0.2739, 0.5741, 0.1598], ["C", "2i", 0.3093, 0.4793, 0.5872], ["C", "2i", 0.3069, 0.9305, 0.5219], ["C", "2i", 0.3364, 0.383, 0.2027], ["C", "2i", 0.337, 0.9487, 0.3892], ["C", "2i", 0.4644, 0.7302, 0.8557], ["Cl", "2i", 0.2422, 0.3246, 0.8422]], "relaxed_in": "r²SCAN+rVV10", "starting_structure": "a measured one from the Crystallography Open Database"}, "values": {"electron_mass_mₑ": 4.5, "electron_masses_by_direction_mₑ": {"at 7° from [1−10]": 2.2, "at 3° from [110]": 4.7, "normal to the ab plane": "over 50"}, "electron_density_of_states_mass_mₑ": 5.1, "effective_density_of_conduction_states_at_300_K_per_cm3": 2.9e+20, "conduction_bottom_at": "Γ", "distance_to_the_next_conduction_band_eV": 0.18, "hole_mass_mₑ": 40, "hole_masses_by_direction_mₑ": {"at 8° from a": 20, "at 3° from the normal to the ab plane": "over 50", "at 7° from the normal to the ac plane": "over 50"}, "hole_density_of_states_mass_mₑ": 14, "effective_density_of_valence_states_at_300_K_per_cm3": 1.3e+21, "valence_top_at": "zone-boundary point k = (0.5, 0, 0.5)", "distance_to_the_next_valence_band_eV": 0.01}, "ground_state": {"method": "r²SCAN+rVV10", "program": "dft", "energy_above_hull_meV_per_atom": 135, "magnetic_order": "none"}, "notes_on_the_results": {"notes": ["Electrons, whose edge lies at Γ: 2.24 mₑ at 7° from [1−10], 4.66 at 3° from [110] and 540 normal to the ab plane, with a harmonic mean of 4.53. Their density-of-states mass, with all bands and valleys, is 5.08 mₑ. At the edge's own wavevector, the next band lies 0.32 eV higher. Among the states within 0.1 eV of the edge, that vertical distance falls to about 0.18 eV.", "Holes, whose edge lies at the zone-boundary point k = (0.5, 0, 0.5): 19.8 mₑ at 8° from a, 68 at 3° from the normal to the ab plane and 110 at 7° from the normal to the ac plane, with a harmonic mean of 40.4. Their density-of-states mass, with all bands and valleys, is 14.1 mₑ. At the edge's own wavevector, the next band lies 0.07 eV lower. Among the states within 0.1 eV of the edge, that vertical distance falls to about 0.01 eV.", "The remaining notes are on the crystal's structure and ground state.", "Its volume ends 8% smaller than in the measured structure from which it began. The calculation leaves out thermal and zero-point expansion."], "on_the_method": {"known_error": "We have no test on crystals of molecules or on bands as narrow as its electrons' and holes', whose masses depend strongly on the functional, and whose real carriers often hop as small polarons."}}, "run_times": {"this_property": ["r²SCAN+rVV10 single point with band energies, 5 runs (68 atoms, 18 k-points): from 10 s (bands at 1 k-point) to 69 s (bands at 320 k-points) on 16 vCPUs, summing to 2.7 min.", "BoltzTraP2, band interpolation and Boltzmann transport (68 atoms, 8 bands, 314 irreducible k-points): 3 s on 4 vCPUs (AMD EPYC).", "Together these used 43 vCPU-minutes."]}}